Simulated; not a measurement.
{"formula": "RhPd8Pt2", "space_group": "C2/m", "property": "orbital make-up of the electronic states", "method": {"name": "r²SCAN, with Löwdin's projections of the states", "program": "our DFT code", "known_error": "In our tests on 61 crystals, our DFT code and VASP agreed within 0.05 eV on a centre and 1 point on a share nine times in ten, but another choice of orbitals often changes a share by 10 to 60% of itself, and typically moves a centre by 0.1 eV, or by 0.3 for an early metal's d and 0.7 for a metal's p."}, "notes": ["Our DFT code projects the states on free atoms' orbitals, made orthogonal by Löwdin's method, and our own script averages over energy, so counts and shares are approximate.", "A shell's centre is the mean energy of the middle 80% of its filled states, over all its element's atoms, and its marks are the means around their 10% and 90% points. Its count includes its share of the bonds, so a formally empty shell has one too.", "Energies are from the Fermi level, and states are counted down to −12 eV. A shell may have gaps between its marks, so its centre is a mean and needn't be a level. Weight in a distant band can pull a mark far out, and the centre too.", "Densities of states are of both spins, and are converged to about 5%, except beside narrow peaks and in dips. Those at the Fermi level are averaged over about 0.1 eV, so beside a steep edge they take in its tail.", "The rest of the states lies in shells that aren't named, such as most elements' outer s, or in no orbital, as between the atoms. Most metals' empty p shells aren't projected on, so their neighbours' counts and shares take in part of that weight.", "These states are calculated without spin–orbit coupling, which would split Pt 5d.", "The remaining notes are on the crystal's structure and ground state.", "The magnetic orders were compared without spin–orbit coupling, which is strong on Rh, and can change which is lowest.", "r²SCAN can give a metal moments that are too large, or that the real one lacks, and can choose the wrong order."], "structure": {"cell": {"a": 14.114, "b": 3.904, "c": 6.183, "beta": 105.11}, "sites": [["Rh", "2a", 0, 0, 0], ["Pd", "4i", 0.0899, 0, 0.4507], ["Pd", "4i", 0.1812, 0, 0.9085], ["Pd", "4i", 0.365, 0, 0.8208], ["Pd", "4i", 0.4547, 0, 0.27], ["Pt", "4i", 0.2735, 0, 0.3662]], "relaxed_in": "r²SCAN", "starting_structure": "a calculated one from the Alexandria database"}, "values": {"filled_shells": {"Rh 4d": {"electrons_per_atom": 8.1, "centre_eV": -2.57, "lower_mark_eV": -4.9, "upper_mark_eV": -0.5}, "Pd 4d": {"electrons_per_atom": 9.2, "centre_eV": -2.76, "lower_mark_eV": -5.0, "upper_mark_eV": -0.6}, "Pt 5d": {"electrons_per_atom": 8.9, "centre_eV": -3.07, "lower_mark_eV": -5.3, "upper_mark_eV": -0.6}}, "states_at_the_fermi_level_per_eV_per_atom": 1.15, "mean_states_per_eV_per_atom_in_ranges_from_the_fermi_level": {"−1.5 to 0 eV": 1.6, "−0.3 to 0 eV": 1.37, "0 to 0.3 eV": 1.05, "0 to 1.5 eV": 0.55}, "shares_at_the_fermi_level_percent": {"Pd 4d": 63, "Pt 5d": 20, "Rh 4d": 11, "the rest": 7}, "states_at_the_fermi_level_per_eV_per_atom_of_its_element": {"Rh 4d": 1.39, "Pd 4d": 0.99, "Pt 5d": 1.23}}, "ground_state": {"method": "r²SCAN", "program": "our DFT code", "energy_above_hull_meV_per_atom": 26, "magnetic_order": "ferromagnetic"}, "notes_on_the_results": {"notes": ["Within 1.5 eV of the Fermi level the density of states, per eV and atom and averaged over about 0.1 eV, is highest (1.93) at −0.45 eV. Within 1.5 eV of the Fermi level it is lowest (0.23) at +1.05 eV."]}, "run_times": {"this_property": ["Our DFT code, r²SCAN single point with density of states (11 atoms, 600 k-points, 3,564-point k-mesh for the density of states, spin-polarised): 6.4 min on 16 vCPUs (Intel Xeon)."]}}